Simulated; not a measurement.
{"formula": "C16H14N2S3", "space_group": "P-1", "property": "Bader charges", "method": {"name": "r²SCAN+rVV10, with Bader's analysis of the density", "program": "our DFT code", "known_error": "In our tests on over 100 crystals, our DFT code's and VASP's mean charges of an element differed by 0.01 e in the median, and by about 0.3 e at most, in perchlorates, where our DFT code's match a calculation with all the electrons."}, "notes": ["Sites are numbered by element in the order of the structure's list, and are given only where an element's atoms differ by 0.05 e or more.", "A Bader charge is not an oxidation state: in a salt it's usually smaller, and in an alloy it also counts how the atoms share the space.", "Our own script averages the atoms' charges, and gives any maximum of the density on a bond between two like atoms of a non-metal or metalloid to those atoms.", "The remaining notes are on the crystal's structure and ground state.", "In a crystal of molecules, the gap in r²SCAN+rVV10 was typically 35 to 45% narrower than by G₀W₀ in our tests."], "values": {"mean_charges_e": {"C": 0.06, "H": 0.08, "N": -1.3, "S": 0.16}, "charges_of_unlike_sites_e": {"C1": 0.56, "C2": -0.02, "C3": 0.55, "C4": -0.28, "C5": -0.02, "C6": -0.21, "C7": -0.09, "C8": -0.01, "C9": -0.21, "C10": 0.02, "C11": -0.03, "C12": 0.56, "C13": 0.53, "C14": -0.28, "C15": -0.1, "C16": 0.02, "H1": 0.12, "H2": 0.05, "H3": 0.08, "H4": 0.07, "H5": 0.07, "H6": 0.07, "H7": 0.08, "H8": 0.06, "H9": 0.07, "H10": 0.07, "H11": 0.06, "H12": 0.11, "H13": 0.08, "H14": 0.13, "S1": 0.28, "S2": 0.12, "S3": 0.09}, "mean_basin_volumes_Å3": {"C": 10.4, "H": 6.2, "N": 16.0, "S": 26.1}}, "structure": {"cell": {"a": 7.108, "b": 8.585, "c": 12.647, "alpha": 84.41, "beta": 79.93, "gamma": 75.59}, "sites": [["C", "2i", 0.0436, 0.1043, 0.096], ["C", "2i", 0.0432, 0.3318, 0.9309], ["C", "2i", 0.127, 0.6967, 0.0066], ["C", "2i", 0.104, 0.5126, 0.3396], ["C", "2i", 0.2223, 0.1258, 0.0412], ["C", "2i", 0.224, 0.2436, 0.9567], ["C", "2i", 0.2477, 0.7443, 0.3672], ["C", "2i", 0.2554, 0.0295, 0.4898], ["C", "2i", 0.2598, 0.8876, 0.5544], ["C", "2i", 0.254, 0.5908, 0.3186], ["C", "2i", 0.2701, 0.8937, 0.6634], ["C", "2i", 0.271, 0.1654, 0.5356], ["C", "2i", 0.2843, 0.0358, 0.7007], ["C", "2i", 0.3809, 0.3729, 0.2102], ["C", "2i", 0.3981, 0.4374, 0.7929], ["C", "2i", 0.4163, 0.5079, 0.2451], ["H", "2i", -0.0359, 0.5482, 0.3907], ["H", "2i", 0.041, 0.0122, 0.1612], ["H", "2i", 0.0319, 0.4234, 0.8658], ["H", "2i", 0.1102, 0.8333, 0.3595], ["H", "2i", 0.2686, 0.6245, 0.0234], ["H", "2i", 0.245, 0.036, 0.4051], ["H", "2i", 0.2697, 0.7891, 0.7187], ["H", "2i", 0.2731, 0.2753, 0.4853], ["H", "2i", 0.2945, 0.0404, 0.7851], ["H", "2i", 0.2841, 0.5351, 0.8303], ["H", "2i", 0.3578, 0.0525, 0.065], ["H", "2i", 0.3462, 0.3913, 0.7284], ["H", "2i", 0.3724, 0.7942, 0.3304], ["H", "2i", 0.4792, 0.2893, 0.1549], ["N", "2i", 0.1311, 0.8076, 0.9249], ["N", "2i", 0.2873, 0.1714, 0.6387], ["S", "2i", 0.1562, 0.343, 0.2693], ["S", "2i", 0.2627, 0.7011, 0.5098], ["S", "2i", 0.4526, 0.2734, 0.8949]], "relaxed_in": "r²SCAN+rVV10", "starting_structure": "a measured one from the Crystallography Open Database"}, "ground_state": {"method": "r²SCAN+rVV10", "program": "our DFT code", "energy_above_hull_meV_per_atom": 214, "magnetic_order": "none"}, "notes_on_the_results": {"notes": ["The remaining notes are on the crystal's structure and ground state.", "Its volume ends 6% smaller than in the measured structure from which it began. The calculation leaves out thermal and zero-point expansion."]}, "run_times": {"this_property": ["Our DFT code, r²SCAN+rVV10 single point with Bader charges (70 atoms, 60 k-points): 86 s on 16 vCPUs (Intel Xeon)."]}}